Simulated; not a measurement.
{"material": "amorphous SiO₂/largely crystalline HfO₂ with an oxide layer of 75% Ta and 25% Mo", "family": "dipole layers between amorphous silica and largely crystalline hafnia", "design": {"dopant": "Mo", "codopant": "Ta", "share": 75}, "added_cations_1e14_per_cm2": {"Mo": 1.81, "Ta": 5.44}, "method": "Learned potentials made this structure. NEP89 quenched the two films, and PET-MAD relaxed them, and then, with every mass set to 25 u, melted the middle of the stack at 5000 K, held it at 3200 K for 4.5 ps, cooled it to 1400 K in 9 ps and then to 100 K, and relaxed it. r²SCAN at 500 eV (PAW, Γ point, dipole correction) then relaxed it for up to 12 steps, towards 0.12 eV/Å. Atoms tagged 0 stayed where the potentials put them, and those tagged 2 moved as one body. The undoped stacks' and crystalline oxides' values were calculated beforehand in the DFT code, with the same PAW files. A threshold shift is the vacuum step of a blank, which is the same stack with a layer of HfO₂, less this stack's.", "check_against_measurements": "This method missed its check: for six elements, differences between mean shifts were 0.32 V off, where 0.25 was allowed and predicting no change gives 0.44. That supports a large change's direction, and not its size. The other quantities are unchecked. No measured shift was compared for Mo.", "limits": "There is no silicon channel, gate metal or fixed charge, and the layer was put at the interface by hand. The potentials have no explicit long-range electrostatics. PET-MAD's energies favour large dipoles more than r²SCAN's do, so it probably exaggerates differences between layers. The slab's free faces can set its gap. The melt's height is fixed by an assumed volume for each oxide, which the added thickness mostly repeats.", "note": "This is one small glass. Its step scatters from glass to glass by 0.6 to 1.2 V, depending on the layer, so only the mean of many is a prediction. A state's shares are as the DFT code divides it among the atoms, and another division would give other shares.", "zero_of_the_shifts": "The blank only adds HfO₂ to HfO₂, which should shift nothing, yet its vacuum step lies 0.26 ± 0.05 V from that of the stack with no layer, for an unknown cause. So the zero of these shifts is unsure by about that much, and those from the blank were mostly more negative than the measured ones.", "threshold_shift_of_all_cells_V": {"mean": -0.332, "standard_error": 0.071, "cells": 123, "mean_from_the_stack_with_no_layer": -0.061}, "r2SCAN": {"vacuum_step_hafnia_less_silica_eV": -0.999, "slab_gap_eV": 2.251, "highest_filled_state_shares": {"O": 0.93, "Si": 0.0, "Hf": 0.07, "Ta": 0.0, "Mo": 0.0}, "lowest_empty_state_shares": {"O": 0.37, "Si": 0.02, "Hf": 0.0, "Ta": 0.06, "Mo": 0.56}, "threshold_shift_V": -0.397, "largest_force_left_eV_per_angstrom": 0.104, "dopants": {"Mo": {"effective_coordination_number": 4.2, "oxygen_bond_angstrom": 1.797, "share_of_its_oxygens_on_Si": 0.22, "share_of_its_oxygens_on_Hf": 0.0}, "Ta": {"effective_coordination_number": 4.95, "oxygen_bond_angstrom": 1.931, "share_of_its_oxygens_on_Si": 0.52, "share_of_its_oxygens_on_Hf": 0.28}}, "Si_O_Si_bridges": 39, "oxygens_on_one_Si": 18, "O_O_bonds": 0}, "structure_from_the_learned_potentials": {"cell_angstrom": [10.5, 10.5, 30.0], "elements": "O O Si O Si O O O O O Si Si O O O O O O O Si O O Si O O O O O Si O O O O Si O Si O Si O O Si O O O Si O O O Si O Si Si Si Si Si O O O O O O O O O Si Si Si Si O Si O Si O O O Hf O O O O O O O Hf Hf O O O O O Hf Hf O O O O O O Hf Hf O O Hf O Hf O O Hf Hf O Hf Hf O O Hf O Hf O O Hf O O O O O O Hf O Hf O O Hf O O O Hf O Hf Hf O O Hf Hf O O O O O Ta O Ta O O O O O O Mo Ta O Ta Ta O O O O O O O O Mo O Ta", "tags": "11101100100001111100010011001010101110101001101101000000001100000111111121221212111222211121221111211111122112211222122221212222112211121122211211111111111111111111111111111", "positions_angstrom": [[3.516, 7.055, 17.306], [10.316, 3.986, 9.4], [2.116, 0.519, 9.473], [2.556, 7.418, 8.73], [0.292, 2.817, 10.433], [9.714, 1.664, 10.337], [2.048, 0.667, 7.903], [3.734, 3.728, 5.969], [1.352, 9.651, 9.835], [0.396, 8.59, 7.685], [4.088, 7.032, 8.38], [5.14, 9.681, 6.851], [4.251, 5.845, 7.292], [4.205, 2.686, 10.948], [5.377, 0.278, 11.847], [6.367, 3.616, 12.597], [0.348, 8.595, 12.498], [0.348, 7.329, 10.127], [7.866, 5.01, 7.58], [4.957, 4.532, 6.654], [5.914, 10.472, 8.052], [6.567, 9.008, 10.361], [1.022, 4.642, 8.543], [4.654, 8.32, 7.59], [7.301, 1.978, 10.856], [4.874, 8.092, 12.094], [7.579, 8.41, 7.881], [7.849, 2.363, 8.32], [0.851, 9.515, 13.705], [9.134, 9.117, 5.809], [0.915, 3.479, 11.79], [1.551, 3.405, 7.631], [7.017, 4.341, 9.95], [1.189, 8.236, 9.033], [6.531, 1.409, 14.149], [0.814, 7.245, 11.705], [2.503, 6.638, 15.16], [7.139, 3.821, 8.4], [2.447, 7.338, 11.576], [9.204, 5.132, 5.437], [2.754, 5.735, 16.526], [6.347, 9.361, 5.775], [3.873, 10.435, 6.177], [2.199, 4.809, 9.723], [5.986, 9.276, 11.877], [7.524, 7.031, 5.694], [4.044, 5.423, 11.83], [1.653, 1.962, 10.063], [2.306, 0.413, 6.319], [3.615, 0.329, 10.028], [7.704, 5.474, 6.032], [7.001, 9.549, 8.875], [0.225, 5.644, 5.825], [2.143, 3.384, 6.089], [7.676, 8.526, 6.256], [5.615, 3.677, 7.871], [6.231, 4.824, 5.625], [2.024, 1.841, 5.586], [4.689, 6.83, 9.848], [8.268, 10.482, 9.202], [0.423, 7.21, 5.369], [0.58, 5.734, 7.419], [1.295, 9.807, 5.654], [1.266, 4.502, 5.26], [0.193, 8.676, 6.094], [4.003, 6.981, 11.328], [7.365, 3.554, 11.325], [8.266, 1.503, 9.651], [8.827, 4.067, 11.819], [6.848, 3.011, 14.037], [3.016, 1.052, 12.568], [4.099, 1.087, 11.374], [9.201, 6.944, 22.905], [0.121, 7.382, 17.497], [7.451, 9.697, 24.678], [5.704, 8.408, 24.299], [3.995, 0.454, 21.07], [2.206, 4.424, 22.715], [2.345, 0.494, 19.029], [3.955, 2.014, 24.737], [10.489, 10.193, 18.189], [2.956, 3.502, 13.246], [7.318, 3.111, 20.106], [9.207, 3.165, 24.303], [0.453, 0.58, 23.204], [5.709, 4.416, 22.718], [0.457, 2.014, 24.732], [5.704, 0.528, 19.121], [3.974, 4.686, 16.516], [7.435, 10.35, 21.102], [9.202, 8.409, 24.297], [0.008, 6.881, 19.509], [3.948, 9.698, 24.673], [7.452, 7.256, 24.725], [10.39, 2.592, 17.398], [4.086, 5.687, 21.036], [0.783, 8.47, 20.403], [5.836, 8.002, 19.392], [7.453, 5.825, 23.199], [5.798, 4.402, 20.609], [2.129, 6.007, 19.375], [0.473, 0.469, 21.029], [5.626, 9.574, 20.522], [4.131, 3.175, 20.692], [9.276, 9.824, 20.461], [3.95, 7.258, 24.725], [3.953, 4.454, 24.671], [2.15, 4.369, 20.491], [7.292, 1.698, 18.349], [0.449, 9.7, 24.669], [3.951, 5.827, 23.199], [2.21, 9.771, 20.646], [7.483, 5.497, 21.117], [7.457, 2.012, 24.74], [3.954, 0.58, 23.211], [0.455, 4.455, 24.666], [0.562, 1.693, 19.016], [5.707, 9.667, 22.72], [2.204, 6.947, 22.901], [5.707, 3.162, 24.305], [2.206, 1.694, 22.917], [8.903, 8.047, 19.748], [5.703, 6.941, 22.908], [6.857, 5.926, 16.472], [2.2, 9.67, 22.715], [9.205, 4.419, 22.715], [2.206, 3.166, 24.301], [5.706, 1.691, 22.924], [3.948, 1.752, 19.332], [8.424, 3.269, 14.197], [9.204, 1.695, 22.919], [7.455, 0.577, 23.212], [0.279, 3.139, 20.462], [9.67, 5.301, 15.118], [3.673, 8.458, 20.46], [2.202, 8.41, 24.294], [0.272, 5.588, 21.097], [4.178, 6.88, 19.297], [0.452, 5.829, 23.193], [7.458, 4.453, 24.673], [9.197, 9.67, 22.718], [9.034, 4.193, 20.592], [9.987, 4.428, 16.937], [0.454, 7.259, 24.721], [8.943, 1.113, 19.34], [4.864, 9.745, 15.514], [0.263, 5.963, 12.532], [5.451, 5.24, 18.779], [0.476, 9.052, 16.866], [5.264, 2.653, 17.978], [2.94, 3.991, 11.387], [2.313, 9.24, 16.738], [7.284, 0.553, 16.64], [7.622, 3.475, 17.358], [2.413, 9.09, 14.081], [9.483, 5.122, 18.803], [0.581, 3.208, 14.317], [6.826, 7.018, 15.061], [3.438, 8.306, 15.447], [10.451, 9.264, 15.059], [5.804, 4.223, 16.999], [9.865, 4.433, 13.463], [5.949, 3.692, 15.182], [5.061, 7.287, 14.807], [6.828, 9.292, 13.275], [2.608, 1.599, 15.337], [7.578, 8.571, 15.62], [7.531, 6.314, 13.686], [1.371, 5.026, 16.916], [0.716, 0.61, 13.456], [1.957, 2.023, 13.858], [2.289, 2.988, 18.993], [6.59, 10.275, 15.077]]}, "structure_after_r2SCAN": {"cell_angstrom": [10.5, 10.5, 30.0], "elements": "O O Si O Si O O O O O Si Si O O O O O O O Si O O Si O O O O O Si O O O O Si O Si O Si O O Si O O O Si O O O Si O Si Si Si Si Si O O O O O O O O O Si Si Si Si O Si O Si O O O Hf O O O O O O O Hf Hf O O O O O Hf Hf O O O O O O Hf Hf O O Hf O Hf O O Hf Hf O Hf Hf O O Hf O Hf O O Hf O O O O O O Hf O Hf O O Hf O O O Hf O Hf Hf O O Hf Hf O O O O O Ta O Ta O O O O O O Mo Ta O Ta Ta O O O O O O O O Mo O Ta", "tags": "11101100100001111100010011001010101110101001101101000000001100000111111121221212111222211121221111211111122112211222122221212222112211121122211211111111111111111111111111111", "positions_angstrom": [[3.599, 7.107, 17.081], [10.323, 3.978, 9.396], [2.136, 0.519, 9.474], [2.556, 7.418, 8.73], [0.307, 2.813, 10.433], [9.742, 1.648, 10.308], [2.048, 0.667, 7.903], [3.734, 3.728, 5.969], [1.377, 9.646, 9.835], [0.396, 8.59, 7.685], [4.088, 7.032, 8.38], [5.14, 9.681, 6.851], [4.251, 5.845, 7.292], [4.247, 2.704, 10.936], [5.448, 0.283, 11.792], [6.409, 3.599, 12.564], [0.35, 8.61, 12.441], [0.325, 7.326, 10.091], [7.866, 5.01, 7.58], [4.957, 4.532, 6.654], [5.914, 10.472, 8.052], [6.572, 8.965, 10.33], [1.022, 4.642, 8.543], [4.654, 8.32, 7.59], [7.331, 1.979, 10.835], [4.815, 8.143, 12.043], [7.579, 8.41, 7.881], [7.849, 2.363, 8.32], [0.897, 9.561, 13.606], [9.134, 9.117, 5.809], [0.928, 3.464, 11.798], [1.551, 3.405, 7.631], [7.005, 4.352, 9.938], [1.189, 8.236, 9.033], [6.721, 1.305, 13.977], [0.811, 7.256, 11.658], [2.641, 6.659, 14.926], [7.139, 3.821, 8.4], [2.438, 7.322, 11.524], [9.204, 5.132, 5.437], [2.859, 5.76, 16.298], [6.347, 9.361, 5.775], [3.873, 10.435, 6.177], [2.199, 4.81, 9.718], [5.993, 9.258, 11.832], [7.524, 7.031, 5.694], [4.072, 5.434, 11.828], [1.671, 1.958, 10.072], [2.306, 0.413, 6.319], [3.631, 0.338, 10.037], [7.704, 5.474, 6.032], [7.001, 9.549, 8.875], [0.225, 5.644, 5.825], [2.143, 3.384, 6.089], [7.676, 8.526, 6.256], [5.615, 3.677, 7.871], [6.231, 4.824, 5.625], [2.024, 1.841, 5.586], [4.698, 6.813, 9.836], [8.272, 10.474, 9.198], [0.423, 7.21, 5.369], [0.58, 5.734, 7.419], [1.295, 9.807, 5.654], [1.266, 4.502, 5.26], [0.193, 8.676, 6.094], [3.997, 6.981, 11.306], [7.39, 3.556, 11.289], [8.289, 1.494, 9.636], [8.867, 4.048, 11.741], [6.933, 2.92, 13.956], [3.141, 1.091, 12.608], [4.158, 1.103, 11.364], [9.318, 6.982, 22.696], [0.275, 7.405, 17.302], [7.569, 9.735, 24.469], [5.821, 8.446, 24.09], [4.092, 0.481, 20.873], [2.323, 4.462, 22.506], [2.462, 0.526, 18.836], [4.072, 2.052, 24.528], [10.591, 10.186, 18.134], [2.971, 3.539, 13.236], [7.427, 3.138, 19.949], [9.325, 3.203, 24.094], [0.57, 0.618, 22.995], [5.826, 4.454, 22.509], [0.574, 2.052, 24.523], [5.809, 0.569, 18.944], [4.1, 4.74, 16.329], [7.554, 10.357, 20.874], [9.319, 8.447, 24.088], [0.111, 6.924, 19.308], [4.066, 9.736, 24.464], [7.57, 7.294, 24.516], [10.515, 2.59, 17.222], [4.214, 5.746, 20.821], [0.862, 8.476, 20.297], [5.944, 8.056, 19.155], [7.57, 5.863, 22.989], [5.913, 4.442, 20.414], [2.252, 6.036, 19.161], [0.6, 0.514, 20.824], [5.738, 9.604, 20.317], [4.244, 3.221, 20.512], [9.408, 9.842, 20.247], [4.068, 7.296, 24.515], [4.07, 4.492, 24.461], [2.259, 4.415, 20.291], [7.401, 1.746, 18.221], [0.566, 9.738, 24.46], [4.069, 5.865, 22.989], [2.309, 9.783, 20.445], [7.603, 5.533, 20.905], [7.574, 2.05, 24.53], [4.071, 0.618, 23.002], [0.572, 4.493, 24.457], [0.691, 1.725, 18.858], [5.824, 9.705, 22.511], [2.321, 6.985, 22.692], [5.825, 3.2, 24.096], [2.323, 1.732, 22.707], [9.012, 8.09, 19.488], [5.82, 6.979, 22.699], [6.944, 5.899, 16.174], [2.318, 9.708, 22.506], [9.323, 4.457, 22.506], [2.323, 3.204, 24.092], [5.824, 1.729, 22.714], [4.052, 1.784, 19.169], [8.494, 3.257, 14.133], [9.321, 1.733, 22.71], [7.572, 0.615, 23.002], [0.396, 3.176, 20.293], [9.691, 5.358, 14.986], [3.774, 8.489, 20.222], [2.319, 8.448, 24.085], [0.383, 5.627, 20.885], [4.3, 6.918, 19.082], [0.57, 5.867, 22.984], [7.575, 4.491, 24.464], [9.314, 9.708, 22.509], [9.153, 4.22, 20.402], [10.093, 4.414, 16.758], [0.571, 7.297, 24.511], [9.061, 1.185, 19.177], [4.959, 9.753, 15.429], [0.288, 5.961, 12.461], [5.595, 5.304, 18.584], [0.552, 9.104, 16.739], [5.375, 2.716, 17.862], [2.972, 4.001, 11.38], [2.382, 9.275, 16.586], [7.382, 0.556, 16.535], [7.745, 3.512, 17.212], [2.454, 9.134, 13.967], [9.624, 5.14, 18.609], [0.61, 3.224, 14.314], [6.928, 7.042, 14.808], [3.531, 8.339, 15.308], [10.483, 9.378, 14.953], [5.916, 4.248, 16.847], [9.906, 4.432, 13.378], [5.988, 3.511, 15.102], [5.162, 7.3, 14.621], [6.867, 9.176, 13.199], [2.591, 1.579, 15.314], [7.715, 8.548, 15.496], [7.616, 6.307, 13.437], [1.474, 5.059, 16.684], [0.776, 0.652, 13.294], [1.979, 2.041, 13.829], [2.398, 3.029, 18.818], [6.715, 10.228, 15.007]]}, "run_times": ["melt and quench of 2 cells with the learned potential PET-MAD, 64 runs (173 atoms): 2,261 to 5,002 s each on 4 vCPUs (AMD EPYC, Intel Xeon).", "r²SCAN relaxation, 128 runs (173 atoms): 143 to 1,154 s each on 16 vCPUs (AMD EPYC, Intel Xeon).", "HSE06 single point, 4 runs (173 atoms): 465 to 1,065 s each on 16 vCPUs (AMD EPYC, Intel Xeon)."]}